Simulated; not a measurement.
{"formula": "AcThTe6", "space_group": "Amm2", "property": "orbital make-up of the electronic states", "method": {"name": "r²SCAN+rVV10, with Löwdin's projections of the states", "program": "our DFT code", "known_error": "In our tests on 61 crystals, our DFT code and VASP agreed within 0.05 eV on a centre and 1 point on a share nine times in ten, but another choice of orbitals often changes a share by 10 to 60% of itself, and typically moves a centre by 0.1 eV, or by 0.3 for an early metal's d and 0.7 for a metal's p."}, "notes": ["Our DFT code projects the states on free atoms' orbitals, made orthogonal by Löwdin's method, and our own script averages over energy, so counts and shares are approximate.", "A shell's centre is the mean energy of the middle 80% of its filled states, over all its element's atoms, and its marks are the means around their 10% and 90% points. Its count includes its share of the bonds, so a formally empty shell has one too.", "Energies are from the Fermi level, and states are counted down to −12 eV, or −17 for Ac 6d, Th 6d, Te 5s and Te 5p. A shell may have gaps between its marks, so its centre is a mean and needn't be a level. Weight in a distant band can pull a mark far out, and the centre too.", "Densities of states are of both spins, and are converged to about 5%, except beside narrow peaks and in dips. Those at the Fermi level are averaged over about 0.1 eV, so beside a steep edge they take in its tail.", "The rest of the states lies in shells that aren't named, such as most elements' outer s, or in no orbital, as between the atoms. Most metals' empty p shells aren't projected on, so their neighbours' counts and shares take in part of that weight.", "The d shells of Ac and Th are wide enough to take in part of the neighbours' states, so their weight in the filled states and at the Fermi level can be too high.", "The f shell of Ac is empty in the free atom, so its count is mixed in from other states, and its weight in the filled states and at the Fermi level depends much on the projection.", "The f shell of Th is empty in the free atom, so its count is mixed in from other states, and its weight in the filled states and at the Fermi level depends much on the projection.", "These states are calculated without spin–orbit coupling, which would split Te 5p, Th 5f and Th 6d."], "structure": {"cell": {"a": 4.489, "b": 4.488, "c": 26.14}, "sites": [["Ac", "2a", 0, 0, 0], ["Th", "2b", 0.5, 0, 0.3307], ["Te", "2a", 0, 0, 0.2401], ["Te", "2a", 0, 0, 0.5999], ["Te", "2a", 0, 0, 0.8673], ["Te", "2b", 0.5, 0, 0.1002], ["Te", "2b", 0.5, 0, 0.4567], ["Te", "2b", 0.5, 0, 0.7403]], "relaxed_in": "r²SCAN+rVV10", "starting_structure": "a calculated one from the Alexandria database"}, "values": {"filled_shells": {"Ac 6d": {"electrons_per_atom": 2.1, "centre_eV": null, "lower_mark_eV": null, "upper_mark_eV": -1.5}, "Ac 5f": {"electrons_per_atom": 0.5, "centre_eV": -3.72, "lower_mark_eV": -11.1, "upper_mark_eV": -1.2}, "Th 6d": {"electrons_per_atom": 2.5, "centre_eV": null, "lower_mark_eV": null, "upper_mark_eV": -1.8}, "Th 5f": {"electrons_per_atom": 0.6, "centre_eV": -2.15, "lower_mark_eV": -5.2, "upper_mark_eV": -0.5}, "Te 5s": {"electrons_per_atom": 1.8, "centre_eV": -11.32, "lower_mark_eV": -12.7, "upper_mark_eV": -7.9}, "Te 5p": {"electrons_per_atom": 4.2, "centre_eV": -2.99, "lower_mark_eV": -5.2, "upper_mark_eV": -1.3}}, "states_at_the_fermi_level_per_eV_per_atom": 0.21, "mean_states_per_eV_per_atom_in_ranges_from_the_fermi_level": {"−1.5 to 0 eV": 0.33, "−0.3 to 0 eV": 0.22, "0 to 0.3 eV": 0.23, "0 to 1.5 eV": 0.51}, "shares_at_the_fermi_level_percent": {"Te 5p": 74, "Th 5f": 9, "Th 6d": 5, "Te 5s": 5, "Ac 6d": 2, "Ac 5f": 1, "the rest": 3}, "states_at_the_fermi_level_per_eV_per_atom_of_its_element": {"Ac 6d": 0.033, "Ac 5f": 0.024, "Th 6d": 0.081, "Th 5f": 0.15, "Te 5s": 0.013, "Te 5p": 0.21}}, "ground_state": {"method": "r²SCAN+rVV10", "program": "our DFT code", "energy_above_hull_meV_per_atom": 6, "magnetic_order": "none"}, "notes_on_the_results": {"notes": ["Part of Ac 6d lies far down, among the s bands, which pull its lower mark down to −11.3 eV, and can pull its centre too, which comes out at −3.93 eV, so neither is given as a value.", "Part of Th 6d lies far down, among the s bands, which pull its lower mark down to −10.6 eV, and can pull its centre too, which comes out at −3.88 eV, so neither is given as a value.", "Within 1.5 eV of the Fermi level the density of states, per eV and atom and averaged over about 0.1 eV, is highest (1.70) at the upper end of that range. Within 1.5 eV of the Fermi level it is lowest (0.21) at the Fermi level."]}, "run_times": {"this_property": ["Our DFT code, r²SCAN+rVV10 single point with density of states (8 atoms, 8×8×8 k-mesh, 15×15×15 k-mesh for the density of states): 3.5 min on 16 vCPUs (Intel Xeon)."]}}